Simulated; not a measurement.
{"series": "Ga in place of As at the dislocations of AlAs", "what_changes": "the dislocation", "about": "These values are gathered from the members' own records, and the series may have further members that aren't given here. A pair of members is compared in the methods that have both. The methods disagree on it if two put it in opposite orders, each by more than any stated margin, and it's otherwise too close to tell if one is within that margin. Signs are counted likewise. A percentage is null where the mean size is within the margin. Agreement between methods doesn't show that they're right.", "quantities": [{"quantity": "the binding energy at the best place found, with the Fermi level at mid-gap unless a note says otherwise, in eV (positive for attraction)", "methods_and_checks": ["Plane-wave PAW DFT, on periodic arrays of dislocations 1 to 4 nm apart. r²SCAN relaxed the structures, and the other methods are single points. This kind of calculation missed its small check against measurements. In Si, r²SCAN binds neutral O 44% and neutral B 90% more strongly than measured, and neutral Au 53% more weakly, though measurements average over sites. A weaker check of sites, mostly against images of nitride alloys, passed with 9 of 10: in eight cases in GaN, AlN and diamond (four from one experiment) r²SCAN puts the solute on the observed side of the core, as its size alone would, and in GaN it picks the dislocation that gathers more Al, but not the one that gathers more Mg. Binding energies in other hosts, and the charge levels, are unchecked."], "members": [{"member": "90° Shockley partial (Al core; double period)", "note": "Its charge is +1 at the core and 0 in the perfect crystal. Its record lists doubts.", "r²SCAN": 1.94, "HSE06": 2.04, "dielectric-dependent r²SCAN hybrid": 2.02}, {"member": "90° Shockley partial (As core; double period)", "note": "Its charge is −1 at the core and 0 in the perfect crystal. Its record lists doubts.", "r²SCAN": 2.25, "HSE06": 2.22, "dielectric-dependent r²SCAN hybrid": 2.29}, {"member": "30° Shockley partial (Al core)", "r²SCAN": 1.47, "HSE06": 1.51, "dielectric-dependent r²SCAN hybrid": 1.49}, {"member": "30° Shockley partial (As core)", "note": "Its charge is −1 at the core and 0 in the perfect crystal. Its record lists doubts.", "r²SCAN": 1.69, "HSE06": 1.63, "dielectric-dependent r²SCAN hybrid": 1.71}, {"member": "perfect 60° dislocation (Al core)", "r²SCAN": 1.73, "HSE06": 1.79, "dielectric-dependent r²SCAN hybrid": 1.72}, {"member": "perfect 60° dislocation (As core)", "note": "Its charge is +1 at the core and 0 in the perfect crystal. Its record lists doubts.", "r²SCAN": 2.89, "HSE06": 3.05, "dielectric-dependent r²SCAN hybrid": 3.06}], "agreement": {"margin": 0.03, "all methods": {"on_each_member's_sign": {"agree": 6, "disagree": 0}, "on_each_pair's_order": {"agree": 14, "disagree": 0, "too_close_to_tell": 1}}, "HSE06 against r²SCAN": {"on_each_member's_sign": {"agree": 6, "disagree": 0}, "on_each_pair's_order": {"agree": 15, "disagree": 0}, "mean_difference": 0.045, "mean_absolute_difference_as_percent_of_the_mean_size": 3.8, "mean_absolute_difference_in_changes_between_members_as_percent_of_their_mean_size": 16.8}, "dielectric-dependent r²SCAN hybrid against r²SCAN": {"on_each_member's_sign": {"agree": 6, "disagree": 0}, "on_each_pair's_order": {"agree": 14, "disagree": 0, "too_close_to_tell": 1}, "mean_difference": 0.0533, "mean_absolute_difference_as_percent_of_the_mean_size": 2.8, "mean_absolute_difference_in_changes_between_members_as_percent_of_their_mean_size": 12.2}}}]}